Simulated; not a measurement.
{"formula": "FeCo3", "space_group": "P4/mmm", "property": "magnetic moments under pressure", "method": {"name": "r²SCAN, from cells of slightly less and more volume with the shape and atoms relaxed, at 0 K", "program": "dft", "known_error": "In our tests of r²SCAN on three strongly magnetic metals, the net moment's fall with pressure was within 12% of the measured one in two of them, but three times too small in YFe₂, and in 29 crystals whose d ln m/d ln V was 1 or more, another meta-GGA found no magnetic order in half, and typically differed by a factor of two in the rest."}, "notes": ["The remaining notes are on the crystal's structure and ground state.", "r²SCAN puts the magnetic metals Cr, Fe and Co too low in energy beside many of their compounds, so one that has been made can seem unstable, most of all where that element is among its competing phases.", "r²SCAN can give a metal moments that are too large, or that the real one lacks, and can choose the wrong order."], "caution": "The crystal's structure or ground state is in some doubt; see the notes after the results.", "values": {"log_moment_slope_with_log_volume": 0.42, "hydrostatic_bulk_modulus_GPa": 207}, "structure": {"cell": {"a": 2.473, "c": 7.252}, "sites": [["Fe", "1a", 0, 0, 0], ["Co", "1b", 0, 0, 0.5], ["Co", "2h", 0.5, 0.5, 0.261]], "relaxed_in": "r²SCAN", "starting_structure": "a calculated one from the Materials Project"}, "ground_state": {"method": "r²SCAN", "program": "dft", "energy_above_hull_meV_per_atom": 110, "magnetic_order": "ferromagnetic"}, "notes_on_the_results": {"notes": ["With 2% less and more volume (steps of 0.02 in ln V), and the shape and atoms relaxed, in the same magnetic order, the pressure changes by +4.32 and −3.97 GPa, which is a bulk modulus of 207 GPa. Each 1% of volume changes a by 0.33% and c by 0.35%.", "The integral of the spin density's size, which is 2.32 μB per atom, changes by −0.88% when squeezed and by +0.81% when stretched, so d ln m/d ln V is 0.42. The net moment changes by −0.055 and +0.048 μB per formula unit.", "The remaining notes are on the crystal's structure and ground state.", "Another structure of this formula, one from the Materials Project in space group Pm-3m, lies 14 meV per atom below the crystal."]}, "run_times": {"this_property": ["r²SCAN relaxation in a fixed cell, 7 runs (4 atoms, 4,704 k-points, spin-polarised): from 12 s (1 step) to 19 s (3 steps) on 16 vCPUs (AMD EPYC), summing to 1.8 min."]}}